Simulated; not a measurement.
{"formula": "Cs2CoO3", "space_group": "Cmce", "property": "surface energy and band edges", "of": {"face": "(0 1 0)", "termination": "Cs, with O at 0.61 Å beneath it as cut"}, "method": {"name": "r²SCAN+U (U = 2.3 eV on Co) on a slab, with HSE06 for the band edges that are marked so", "program": "dft", "known_error": "Magnets with a gap are untested, and on ten faces of other crystals ionisation energies were on average 0.8 eV too low in r²SCAN and 0.4 eV off in HSE06, and up to 1.7 and 1.1 too low. No slab in those tests had a U."}, "notes": ["The slab was started in the crystal's magnetic order, and no other was tried at the face.", "The band edges are the crystal's own, and leave out the face's states in the gap.", "The moments are sizes, for each element's outermost atoms, however deep those lie. Each is within a sphere whose radius is about 0.4 of its atom's shortest bond, so a change in that bond at the face changes the value by that alone.", "The cut breaks 9.7 Cs–O (3.06 to 3.19 Å) bonds per nm², for the two new faces together.", "With a U, the d or f electrons at a face may have several states, and no other was sought.", "The slab is bare and stoichiometric. A learned potential (PET-OMat) chose its cut and starting positions, from which r²SCAN+U relaxed it, with its middle held. A reconstruction may have been missed.", "The remaining notes are on the crystal's structure and ground state.", "In our tests on oxides, the gap in r²SCAN with a U missed measured ones by 0.5 eV on average, and was about as often too wide as too narrow.", "r²SCAN+U can choose the wrong magnetic order, or give one to a crystal that really has none."], "caution": "Some of these results are doubtful; see the notes after them.", "values": {"surface_energy_J_per_m2": 0.14, "ionisation_energy_eV": 3.41, "electron_affinity_eV": 1.61, "ionisation_energy_hse06_eV": 4.17, "electron_affinity_hse06_eV": 1.12, "gap_at_face_eV": 1.67, "filled_surface_states_above_valence_top_eV": 0.14, "tensile_surface_stress_averaged_over_directions_N_per_m": 0.6, "outer_atoms_move_out_from_slab_middle_A": {"Cs": -0.13}, "moment_within_spheres_of_topmost_atoms_μB": {"O": 0.49, "Co": 2.84}, "their_moment_within_spheres_in_the_crystal_μB": {"O": 0.48, "Co": 2.84}}, "structure": {"cell": {"a": 5.995, "b": 12.58, "c": 13.794}, "sites": [["Cs", "8f", 0, 0.0562, 0.1395], ["Cs", "8f", 0, 0.1377, 0.574], ["Co", "8f", 0, 0.2396, 0.3239], ["O", "8e", 0.25, 0.2659, 0.25], ["O", "8f", 0, 0.1044, 0.3563], ["O", "8f", 0, 0.1767, 0.9252]], "relaxed_in": "r²SCAN+U (U = 2.3 eV on Co)", "starting_structure": "a calculated one from the Materials Project", "slab": {"atoms": 96, "thickness_A": 25.2, "surface_cell": {"a": 5.99, "b": 13.79, "gamma": 90.0}}}, "ground_state": {"method": "r²SCAN+U", "program": "dft", "energy_above_hull_meV_per_atom": 0, "magnetic_order": "antiferromagnetic"}, "notes_on_the_results": {"notes": ["The face is weakly bound and r²SCAN+U lacks long-range dispersion forces, so its surface energy may be too low."]}, "run_times": {"this_property": ["The learned potential PET-OMat, first guess at the structure, which DFT may not use (48 atoms): 12 s on 4 vCPUs (Intel Xeon).", "The learned potential PET-OMat, screening and relaxations of candidate slabs, 4 runs: from 2.1 min (at most 96 atoms, 1 face) to 12 min (at most 200 atoms, 8 faces) on 16 vCPUs, summing to 22 min.", "r²SCAN+U relaxation in a fixed cell (48 atoms, 6 k-points, spin-polarised, cell with vacuum, 4 steps): 82 s on 16 vCPUs (AMD EPYC).", "r²SCAN+U relaxation in a fixed cell (48 atoms, 6 k-points, spin-polarised, cell with vacuum, 5 steps): 5 s on one H100 GPU.", "r²SCAN+U single point, 3 runs (48 atoms, spin-polarised): from 47 s (20 k-points) to 2.2 min (8 k-points, cell with vacuum) on 4 vCPUs (Intel Xeon 6975P-C), summing to 4.6 min.", "r²SCAN+U single point, 2 runs (48 atoms, 16 k-points, spin-polarised): 22 to 27 s each on 16 vCPUs (AMD EPYC).", "r²SCAN+U relaxation in a fixed cell, 6 runs (spin-polarised, cell with vacuum): from 1.7 min (48 atoms, 6 k-points, 7 steps) to 7.0 min (144 atoms, 3 k-points, 5 steps) on 16 vCPUs, summing to 25 min.", "r²SCAN+U single point, 10 runs (spin-polarised, cell with vacuum): from 33 s (48 atoms, 3 k-points) to 5.0 min (144 atoms, 4 k-points) on 16 vCPUs, summing to 26 min.", "r²SCAN+U single point with band energies, 5 runs (spin-polarised): from 37 s (48 atoms, 8 k-points, bands at 1 k-point) to 17 min (96 atoms, 8 k-points, bands at 22 k-points, cell with vacuum) on 16 vCPUs (Intel Xeon), summing to 50 min.", "HSE06 single point with band energies (48 atoms, 6 k-points, bands at 2 k-points, spin-polarised): 2.3 min on 32 vCPUs (Intel Xeon).", "HSE06 single point, 4 runs (3 k-points, spin-polarised, cell with vacuum): from 4.0 min (48 atoms) to 26 min (96 atoms) on 16 vCPUs (Intel Xeon), summing to 40 min.", "Together these used 45 vCPU-hours and 5 s of an H100.", "These runs were for 4 cuts of its faces together."]}}